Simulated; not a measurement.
{"formula": "Sc2Co3Ru", "space_group": "R-3m", "property": "relaxed structure and formation energy", "method": {"name": "r²SCAN", "program": "dft", "known_error": "On magnetic metals in our tests, it missed measured formation enthalpies by 0.08 eV per atom and volumes by 2% on average. Its competing phases and elements may have used any of our builds. Put on one zero, their energies agreed within 0.13 meV per atom in nine of ten, but about one magnetic run in fifty ended in another state."}, "notes": ["A learned potential took the relaxation's first steps, and DFT finished it. No distortion of lower symmetry was looked for, except any that an order of spins or orbitals brings, so the crystal may be unstable against one.", "The hull is built from a list of measured and predicted phases of these elements, in the same method. Most of those were relaxed by a learned potential and then loosely by DFT, which in a few left the potential's cell as it was.", "In our tests the cohesive energies of 22 transition metals missed by 0.4 eV per atom on average, and a compound carries its elements' errors in proportion.", "The states at the Fermi level are averaged over about 0.1 eV.", "The formation energy is relative to hcp Sc (ferromagnetic in r²SCAN, unlike the real metal; the moments lower that metal by about 40 meV per Sc atom), ferromagnetic fcc Co (lower in r²SCAN than its usual form) and hcp Ru.", "r²SCAN puts the magnetic metals Cr, Fe and Co too low in energy beside many of their compounds, so one that has been made can seem unstable, most of all where that element is among its competing phases. In our tests, the formation energies of CoSb, Co₂P, Zr₂Co, HfCo₂, FeGe, FeSi and Cr₃Si lay about 0.1 to 0.2 eV per atom above measured ones, but those of Pt's alloys with Cr or Fe (CrPt₃, FePt, FePt₃ and Fe₃Pt) lay about as far below.", "The calculation leaves out spin–orbit coupling, which is strong on Ru, and can change or remove the moments, and with them the order and any gap.", "r²SCAN can give a metal moments that are too large, or that the real one lacks, and can choose the wrong order."], "caution": "Some of these results are doubtful; see the notes after them.", "values": {"formation_energy_eV_per_atom": -0.321, "energy_above_hull_meV_per_atom": 3, "cohesive_energy_eV_per_atom": 5.08, "band_gap_eV": 0.0, "states_at_fermi_level_per_eV_per_atom": 0.7, "unenhanced_sommerfeld_coefficient_mJ_per_K2_per_mol_of_atoms": 1.65, "density_g_per_cm3": 7.02, "volume_Å3_per_atom": 14.5, "magnetic_order": "ferromagnetic", "kind_of_order_is_decided_in_this_method": true, "net_moment_μB_per_formula_unit": 4.45, "dimensions_of_bonding": 3, "is_polar": false, "nearest_neighbours_Å": {"Co–Co": 2.47, "Co–Ru": 2.5, "Sc–Ru": 2.9}, "neighbours": {"Sc": "3 Ru at 2.90 Å, 9 Co (6 at 2.91 and 3 at 2.93 Å) and 4 Sc (3 at 3.03 and 1 at 3.08 Å)", "Co": "4 Co at 2.47 Å, 2 Ru at 2.50 Å and 6 Sc (4 at 2.91 and 2 at 2.93 Å) [icosahedron]", "Ru": "6 Co at 2.50 Å and 6 Sc at 2.90 Å [icosahedron]"}, "lowest_mixture_of_other_formulas": [{"formula": "ScCo2", "space_group": "Fd-3m", "share_of_atoms": 0.5, "formation_energy_eV_per_atom": -0.275, "structure_is_from": "the Materials Project"}, {"formula": "ScRu", "space_group": "Pm-3m", "share_of_atoms": 0.333, "formation_energy_eV_per_atom": -0.559, "structure_is_from": "the Materials Project"}, {"formula": "Co", "share_of_atoms": 0.167}], "energy_above_that_mixture_meV_per_atom": 3, "lower_form_from_the_search_of_magnetic_orders": {"space_group": "C2/m", "cell": {"a": 8.64, "b": 4.789, "c": 4.968, "beta": 122.05}, "sites": [["Sc", "4i", 0.3756, 0, 0.6297], ["Co", "2a", 0, 0, 0], ["Co", "4e", 0.25, 0.25, 0], ["Ru", "2c", 0, 0, 0.5]]}}, "structure": {"cell": {"a": 4.95, "c": 12.298}, "sites": [["Sc", "6c", 0, 0, 0.3748], ["Co", "9d", 0.5, 0, 0.5], ["Ru", "3a", 0, 0, 0]], "relaxed_in": "r²SCAN", "before_relaxation": {"source": "a calculated one from the Alexandria database", "space_group": "R-3m", "cell": {"a": 4.911, "c": 12.318}, "sites": [["Sc", "6c", 0, 0, 0.3757], ["Co", "9d", 0.5, 0, 0.5], ["Ru", "3a", 0, 0, 0]]}}, "notes_on_the_results": {"notes": ["In a separate calculation of its elastic constants at 0 K, a strain lowered the structure's energy, so it came out mechanically unstable. These values are for it undistorted.", "The search of magnetic orders also led to another form, with space group C2/m and 14.52 Å³ per atom, which is 4 meV per atom lower. That form is ferromagnetic, with moments of up to 1.77 μB within atomic spheres.", "Neighbours in that form: Sc has 3 Ru (2 at 2.84 and 1 at 2.95 Å), 9 Co at 2.85 to 3.09 Å and 4 Sc (2 at 3.02, 1 at 3.04 and 1 at 3.12 Å). Co1 has 4 Co at 2.47 Å, 2 Ru at 2.48 Å and 6 Sc (4 at 2.86 and 2 at 3.09 Å) [icosahedron]. Co2 has 4 Co (2 at 2.39 and 2 at 2.47 Å), 2 Ru at 2.56 Å and 6 Sc (2 at 2.85, 2 at 2.97 and 2 at 2.99 Å) [icosahedron]. Ru has 6 Co (2 at 2.48 and 4 at 2.56 Å) and 6 Sc (4 at 2.84 and 2 at 2.95 Å) [icosahedron].", "The other values and the later notes are of the crystal, and not of that form.", "Another structure of this formula, one from OQMD in space group P6_3/mmc, lies 5 meV per atom above the crystal, which counts as a tie, and has nearly the same volume."]}, "run_times": {"relaxation_and_ground_state": ["The learned potential PET-OMat, first guess at the structure, which DFT may not use (6 atoms): 9 s on 4 vCPUs (Intel Xeon).", "r²SCAN single point, 2 runs (6 atoms, spin-polarised): 11 s (5×5×5 k-mesh) and 31 s (8×8×8 k-mesh, light settings) on 4 vCPUs (AMD EPYC).", "r²SCAN relaxation, 5 runs (spin-polarised): from 7 s (6 atoms, 432 k-points, 7 steps) to 56 s (12 atoms, 240 k-points, 11 steps) on 16 vCPUs (AMD EPYC), summing to 2.3 min.", "r²SCAN single point, 8 runs: from 7 s (6 atoms, 8×8×8 k-mesh, light settings) to 30 s (12 atoms, 256 k-points, spin-polarised, light settings) on 4 vCPUs (AMD EPYC), summing to 2.3 min.", "r²SCAN single point, 8 runs (spin-polarised): from 9 s (12 atoms, 256 k-points, light settings) to 42 s (12 atoms, 512 k-points) on 16 vCPUs, summing to 2.5 min.", "r²SCAN single point with band energies (6 atoms, 1,024 k-points, bands at 247 k-points, spin-polarised): 16 s on 16 vCPUs (AMD EPYC).", "Together these used 94 vCPU-minutes."]}}